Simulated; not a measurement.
{"formula": "Hf2CuGa2", "space_group": "C2/m", "property": "relaxed structure and formation energy", "method": {"name": "r²SCAN", "program": "dft", "known_error": "On alloys and other crystals with few anions or none in our tests, it missed measured formation enthalpies by 0.05 eV per atom and volumes by 1.5% on average. Its competing phases and elements may have used any of our builds. Put on one zero, their energies agreed within 0.13 meV per atom in nine of ten, but about one magnetic run in fifty ended in another state."}, "notes": ["A learned potential took the relaxation's first steps, and DFT finished it. No distortion of lower symmetry was looked for, except any that an order of spins or orbitals brings, so the crystal may be unstable against one.", "The values with spin–orbit coupling rest on a further run, with no atom moved. All the others leave it out.", "The hull is built from a list of measured and predicted phases of these elements, in the same method. Most of those were relaxed by a learned potential and then loosely by DFT, which in a few left the potential's cell as it was.", "In our tests the cohesive energies of 22 transition metals missed by 0.4 eV per atom on average, and a compound carries its elements' errors in proportion.", "The states at the Fermi level are averaged over about 0.1 eV.", "A label such as Hf1 counts that element's sites, in the structure's order.", "The formation energy is relative to hcp Hf, fcc Cu and α-Ga.", "Our list of phases has no other structure of this formula, so none was compared."], "values": {"formation_energy_eV_per_atom": -0.508, "energy_above_hull_meV_per_atom": 14, "cohesive_energy_eV_per_atom": 4.97, "band_gap_eV": 0.0, "states_at_fermi_level_per_eV_per_atom": 0.34, "unenhanced_sommerfeld_coefficient_mJ_per_K2_per_mol_of_atoms": 0.79, "density_g_per_cm3": 10.99, "volume_Å3_per_atom": 16.92, "magnetic_order": "none", "formation_energy_with_spin_orbit_eV_per_atom": -0.507, "band_gap_with_spin_orbit_eV": 0.0, "states_at_fermi_level_with_spin_orbit_per_eV_per_atom": 0.34, "dimensions_of_bonding": 3, "is_polar": false, "nearest_neighbours_Å": {"Cu–Ga": 2.35, "Hf–Ga": 2.73}, "neighbours": {"Hf1": "7 Ga at 2.73 to 3.17 Å, 4 Cu (1 at 2.87, 2 at 2.90 and 1 at 3.11 Å) and 5 Hf (1 at 3.36, 1 at 3.41 and 3 at 3.53 Å)", "Hf2": "6 Ga at 2.79 to 2.95 Å, 2 Cu at 3.01 Å and 7 Hf at 3.22 to 3.53 Å", "Cu": "4 Ga (2 at 2.35, 1 at 2.41 and 1 at 2.53 Å) and 6 Hf at 2.87 to 3.11 Å", "Ga1": "3 Cu (2 at 2.35 and 1 at 2.53 Å), 1 Ga at 2.54 Å and 6 Hf at 2.88 to 3.17 Å", "Ga2": "1 Cu at 2.41 Å, 1 Ga at 2.51 Å and 7 Hf at 2.73 to 2.95 Å"}, "shortest_distances_of_other_pairs_Å": {"Cu–Cu": 3.4}, "lowest_mixture_of_other_formulas": [{"formula": "HfCuGa", "space_group": "P6_3mc", "share_of_atoms": 0.6, "formation_energy_eV_per_atom": -0.467, "structure_is_from": "Alexandria"}, {"formula": "HfGa", "space_group": "I4_1/amd", "share_of_atoms": 0.4, "formation_energy_eV_per_atom": -0.604, "structure_is_by_analogy": true}], "energy_above_that_mixture_meV_per_atom": 14}, "structure": {"cell": {"a": 9.878, "b": 4.043, "c": 9.51, "beta": 117.03}, "sites": [["Hf", "4i", 0.0009, 0, 0.3212], ["Hf", "4i", 0.1825, 0, 0.0959], ["Cu", "4i", 0.2785, 0, 0.6544], ["Ga", "4i", 0.3559, 0, 0.4349], ["Ga", "4i", 0.4751, 0, 0.1179]], "relaxed_in": "r²SCAN", "before_relaxation": {"source": "a calculated one from the Alexandria database", "space_group": "C2/m", "cell": {"a": 9.954, "b": 4.075, "c": 9.561, "beta": 116.94}, "sites": [["Hf", "4i", 0.0005, 0, 0.3208], ["Hf", "4i", 0.1822, 0, 0.0958], ["Cu", "4i", 0.2791, 0, 0.6561], ["Ga", "4i", 0.3561, 0, 0.4351], ["Ga", "4i", 0.4732, 0, 0.1174]]}}, "notes_on_the_results": {"notes": ["The HfGa in the mixture lies 29 meV per atom below a measured form, which is in space group Pbcm (COD 1522450).", "The relaxed crystal is itself among the listed phases, one from Alexandria.", "No lower state came from starting with parallel or opposed spins."]}, "run_times": {"relaxation_and_ground_state": ["The learned potential PET-MAD, first guess at the structure, which DFT may not use (10 atoms): 14 s on 4 vCPUs (AMD EPYC).", "r²SCAN single point, 5 runs (10 atoms): from 16 s (64 k-points, spin-polarised) to 18 s (240 k-points, light settings) on 4 vCPUs (AMD EPYC), summing to 85 s.", "r²SCAN single point, 9 runs: from 7 s (10 atoms, 240 k-points, spin-polarised, light settings) to 39 s (20 atoms, 120 k-points, spin-polarised, light settings) on 16 vCPUs (AMD EPYC), summing to 3.0 min.", "r²SCAN relaxation (10 atoms, 240 k-points, 5 steps): 13 s on 16 vCPUs (AMD EPYC).", "r²SCAN single point with band energies (10 atoms, 288 k-points, bands at 432 k-points): 22 s on 16 vCPUs (AMD EPYC).", "r²SCAN single point with density of states (10 atoms, 135 k-points, 1,080-point k-mesh for the density of states): 17 s on 16 vCPUs (AMD EPYC).", "r²SCAN+SOC single point with density of states (10 atoms, 135 k-points, 1,080-point k-mesh for the density of states): 54 s on 16 vCPUs (AMD EPYC).", "Together these used 83 vCPU-minutes."]}}